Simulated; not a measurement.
{"defect": "a vacancy of S", "passivant": "Cl", "place": "1.5 Å into the monolayer MoS₂ from interface 1, monolayer MoS₂ under amorphous Al₂O₃", "stack": "amorphous Al₂O₃ on monolayer MoS₂", "series": ["the passivants of one S vacancy (at S24, a vacancy of S) in a stack of amorphous Al₂O₃ on monolayer MoS₂, by the passivant"], "model": "The clean cell has 210 atoms and is 12.7 × 11.0 Å in the plane. It repeats 6 Å of monolayer MoS₂ and 13 Å of amorphous Al₂O₃, with no vacuum. The periodic stack alternates unstrained monolayer MoS₂ with amorphous Al₂O₃, whose outermost O atoms are 11 Å apart, across van der Waals gaps. The oxide's faces have 2.9 hydroxyl groups per nm². The oxide was melted and quenched alone, between flat walls, on the learned potential NEP89, and then annealed on the learned potential PET-MAD, while a restraint kept the film from polarising along the normal. This one was chosen from 8 that r²SCAN+rVV10 relaxed, by their energies, gaps, built-in fields and odd coordinations. r²SCAN+rVV10 aged it by keeping whichever of 168 local disturbances lowered it, and relaxed its atoms and its period. It is one model of many possible local structures. The disorder of so small a cell leaves a built-in field of about 0.4 V/nm in the film, in HSE06, which shifts its levels with depth.", "method": "Plane-wave PAW DFT in our DFT code, with waves that fade out about a cutoff of 510 eV and end at 561, the one k-point (¼, ¼, ¼) and 0.01 eV of Gaussian smearing. The meta-GGA r²SCAN and the screened hybrid HSE06 each relaxed all the atoms, at a fixed lattice. In this stack r²SCAN has rVV10 and HSE06 has D3(BJ), and the others have no dispersion. In the model that corrects for periodic images, the sheet has its bulk crystal's permittivities over one layer's spacing, and a further 0.6 Å of vacuum, with smoothed edges, parts it from the insulator on each side. That width was fitted to the far atoms' potentials in 58 charged states of such stacks with glasses, and in five with h-BN. The learned potential PET-MAD, which knows no charge, relaxed 48 starts of the bare defect and 42 with the passivant, and proposed their forms. Rough neutral single points, and then the relaxed states' orbitals, suggested which charges could be stable with the Fermi level between about -0.2 and 2.4 eV on HSE06's scale below. No charge past ±4 was tried, nor past ±2 in a cell that differs from the clean one only by an O atom or an added H. r²SCAN relaxed the likeliest forms, and any that were built by rule, with the charge +4, +3, +2, +1, 0, −1, −2, −3 or −4 when bare and +1, 0, −1, −2, −3 or −4 with the passivant. In each charge that the bare defect or the passivated one held, it also relaxed any new form among the lowest two that another learned potential found from those forms and 32 or more distortions. For the bare and the passivated defect that search had two rounds, whose starts and forms are counted together, repeats included. The second had more and other distortions, and handed up to twice as many forms to r²SCAN. HSE06 relaxed the lowest of them, and further starts. Each charge's lowest state was then solved again with a free spin and a search for lower electronic states. A charge counts only if it stays at the defect, and its periodic images are removed by this study's own solution of Komsa and Pasquarello's model for layered dielectrics. The single points are only of the charges that HSE06 holds. So small a cell can't show a shallow level. A layer's band edges are calculated apart, in the same functional on a k-mesh, and lined up by the potential at its inner atoms. They are the bulk material's, and lack a thin layer's confinement, though a monolayer's are those of the lone sheet. A crystal's have r²SCAN's shift from spin–orbit coupling, which nothing else has, and a glass's lie in the tails of its bands. No energy has vibrations or temperature.", "known_errors": "Against 10 measured activation energies of H₂'s reaction with dangling bonds and of the H's loss, with zero-point terms, HSE06 was 0.35 eV off on average (16% of their size). That missed our marks, but beat predicting no change between like cases. The others' mean misses were: HISS 0.36 eV (17%), r²SCAN 0.39 eV (18%). At the Si and Ge of a channel, its barriers counted from H₂ in the gas were on average 0.33 eV too low (21%), and its energies to free an H atom 0.48 eV too high (18%). Some of the measured barriers count from H₂ dissolved in the oxide, which could move that first error by 0.1 eV (6%) either way. Those are all in Si, SiGe, SiC or SiO₂, and no other material's, passivant's or step's energy was checked. r²SCAN's anharmonic X–H stretches were on average 2.6% from 12 measured ones, some of them on free surfaces. That failed our check, as it did no better between like cases than predicting no change. Against 10 measured levels of dangling bonds at Si and SiC under SiO₂, HSE06 was 0.58 eV off on average (28% of the gap). That failed our check, as it did no better between like cases than predicting no change. On Si its +1/0 levels were on average 0.31 eV too low (28%), and its 0/−1 levels 0.13 eV too high (12%). On SiC those of a C adatom over a second-layer C, which may not be the measured centre, were 2.01 eV too high (62%). Against 46 measured levels of main-group defects in bulk crystals, placed in the middle of such stacks' channels, HSE06 gave a value for 43, and was 0.13 eV off on average (7% of the gap). That missed our marks, but beat predicting no change between like cases. Against 24 measured levels of transition metals placed likewise, HSE06 was 0.18 eV off on average (13% of the gap). That passed our check. Against 9 measured levels in insulators, which are less surely assigned, HSE06 gave a value for 7, and was 0.54 eV off on average (8% of the insulator's calculated gap), mostly too low. That missed our marks, but beat predicting no change between like cases. Against 36 measured valence offsets at insulators, HSE06 was 0.73 eV off on average (36% of their size), mostly too low. That missed our marks, but beat predicting no change between like cases. HSE06's isotropic hyperfine couplings were a median of 22% from 9 measured ones. That missed our marks, but beat predicting no change between like cases. This stack's HSE06 barrier for holes from MoS₂ into amorphous Al₂O₃, as a mean over its interfaces, is 2.48 eV (75%) under one laboratory's measurement, which was probably on sapphire. A 4×4 k-mesh moved r²SCAN's formation energies of seven defects by up to 0.03 eV (about 1%) in a stack on Si that is 12 Å wide, and a Si vacancy's by 0.18 eV (about 5%) in one of 11 Å. The search for forms had one round unless the method says two, and it can miss a lower one, above all in a glass. After one round, a harder search put some charge over 0.1 eV lower in r²SCAN in 18 of 70 random defects, by 0.55 eV on average (19% of those formation energies) and up to 1.3. After two, a third round did so in 8 of 50 others, by 0.47 eV on average (23% of those formation energies) and up to 1.0. A state with fewer than two unpaired electrons had our DFT code's light search for lower electronic states, and its standard one lowered none of 180 such states. In 139 defects, VASP's r²SCAN levels on the same structures differed by 0.02 eV on average (0.8% of the first layer's HSE06 gap). In 73 cases drawn at random, a wider search from another seed found a passivated form over 0.1 eV lower in r²SCAN for 21, by up to 3.44 eV (74% of its binding energy). In 69 cases, VASP's r²SCAN binding energy on the same structures differed by 0.03 eV on average (0.5%).", "notes": ["Bare: HSE06's charge −1 has opposed spins, and is a broken-symmetry state.", "With the passivant: HSE06's charge −2 has opposed spins, and is a broken-symmetry state.", "With the passivant: At a level outside the gap of monolayer MoS₂, one of the two charges would in time give its carrier to those bands. It stays at the defect here, since this thin cell's gap is wider or its own atoms hold it."], "conventions": "Edges, levels and orbitals count from each functional's own valence edge of monolayer MoS₂, where that layer comes nearest to the bare defect. A built-in field makes that edge vary with depth, which moves any energy that changes the charge. A binding energy is what it takes to remove the passivant, and a reaction energy is negative where passivation gives energy off. An energy at an edge or at mid-gap has the Fermi level there in monolayer MoS₂, and each defect in its lowest held charge. Atoms keep their numbers in the clean stack, added ones follow those, and z runs across the layers. Each near atom is at its periodic image nearest the defect, so a bond may cross the cell's edge. An IAO charge is an atom's charge in our DFT code's intrinsic atomic orbitals.", "band_edges_eV": {"HSE06": {"monolayer MoS₂": {"valence": 0.0, "conduction": 2.12}, "amorphous Al₂O₃": {"valence": -0.53, "conduction": 4.9}}, "HISS": {"monolayer MoS₂": {"valence": 0.0, "conduction": 2.14}, "amorphous Al₂O₃": {"valence": -1.05, "conduction": 5.46}}, "TASK": {"monolayer MoS₂": {"valence": 0.0, "conduction": 1.76}, "amorphous Al₂O₃": {"valence": -0.02, "conduction": 6.09}}, "r²SCAN": {"monolayer MoS₂": {"valence": 0.0, "conduction": 1.73}, "amorphous Al₂O₃": {"valence": -0.01, "conduction": 4.28}}}, "binding_energy_eV": {"against a free Cl atom": {"with both in charge +1": {"HSE06": 5.11, "HISS": 4.6}, "with both in charge 0": {"HSE06": 3.69, "HISS": 3.27, "r²SCAN": 3.35}, "with both in charge −1": {"HSE06": 3.02, "HISS": 2.48, "r²SCAN": 2.81}, "with both in charge −2": {"HSE06": 2.62, "HISS": 2.05, "r²SCAN": 2.57}, "at the valence edge": {"HSE06": 5.11, "HISS": 4.6, "r²SCAN": 4.69}, "at mid-gap": {"HSE06": 4.16, "HISS": 3.6, "r²SCAN": 3.83}, "at the conduction edge": {"HSE06": 2.96, "HISS": 2.31, "r²SCAN": 2.89}}}, "reaction_energy_at_mid-gap_eV": {"exchanging atoms with Cl₂ molecules": {"HSE06": -2.85, "HISS": -2.39, "r²SCAN": -2.52}, "from HCl, giving off 1/2 H₂": {"HSE06": -1.87, "HISS": -1.37, "r²SCAN": -1.56}}, "effect on the gap of monolayer MoS₂": {"bare, it has a deep level in the gap; with the passivant, it has a deep level in the gap": ["HSE06", "HISS", "TASK", "r²SCAN"]}, "lowest_held_charges_as_the_Fermi_level_rises_through_that_gap": {"bare": {"HSE06": ["+1", "0", "−1", "−2"], "HISS": ["+1", "0", "−1", "−2"], "TASK": ["0", "−1"], "r²SCAN": ["0", "−1"]}, "passivated": {"HSE06": ["+1", "0", "−1"], "HISS": ["+1", "0", "−1"], "TASK": ["+1", "0"], "r²SCAN": ["+1", "0"]}}, "charge_transition_levels_eV": {"bare": {"+1/0": {"HSE06": 0.11, "HISS": 0.07}, "0/−1": {"HSE06": 1.4, "HISS": 1.14, "TASK": 1.44, "r²SCAN": 1.27}, "−1/−2": {"HSE06": 2.06, "HISS": 1.97, "TASK": 2.06, "r²SCAN": 1.83}}, "passivated": {"+1/0": {"HSE06": 1.53, "HISS": 1.4, "TASK": 1.63, "r²SCAN": 1.35}, "0/−1": {"HSE06": 2.07, "HISS": 1.92, "TASK": 1.83, "r²SCAN": 1.81}, "−1/−2": {"HSE06": 2.46, "HISS": 2.41, "TASK": 2.18, "r²SCAN": 2.06}}}, "agreement_of_the_functionals": {"spread_of_the_binding_energy_at_mid-gap": "0.56 eV, or 13% of HSE06's binding energy", "all_give_the_reaction_with_the_elements_one_sign": true}, "bare_at_mid-gap_in_HSE06": [{"charge": "0", "net_spin_moment_mu_B": 0, "atoms": [{"atom": "Mo38", "bonds_angstrom": {"S25": 2.354, "S27": 2.37, "S28": 2.371, "S40": 2.373, "S39": 2.382}, "iao_charge": 0.37, "iao_charge_in_the_clean_stack": 0.41}, {"atom": "Mo35", "bonds_angstrom": {"S25": 2.355, "S22": 2.374, "S37": 2.375, "S21": 2.383, "S36": 2.384}, "iao_charge": 0.38, "iao_charge_in_the_clean_stack": 0.41}, {"atom": "Mo23", "bonds_angstrom": {"S25": 2.356, "S11": 2.364, "S14": 2.381, "S13": 2.381, "S10": 2.383}, "iao_charge": 0.38, "iao_charge_in_the_clean_stack": 0.41}], "distances_across_the_defect_angstrom": {"Mo38–Mo35": 3.07, "Mo38–Mo23": 3.07, "Mo35–Mo23": 3.08}, "largest_move_of_a_host_atom_angstrom": {"within 5 Å": 0.14, "beyond": 0.1}, "localised_orbitals": [{"eV": -0.17, "spin": "both", "filling": 1.0, "share_on_the_near_atoms": 0.47, "largest_shares": {"Mo23": 0.1, "Mo35": 0.1, "Mo38": 0.1, "Mo41": 0.04}}, {"eV": 1.76, "spin": "both", "filling": 0.0, "share_on_the_near_atoms": 0.74, "largest_shares": {"Mo35": 0.23, "Mo38": 0.2, "Mo23": 0.14}}, {"eV": 1.79, "spin": "both", "filling": 0.0, "share_on_the_near_atoms": 0.76, "largest_shares": {"Mo23": 0.24, "Mo38": 0.18, "Mo35": 0.16}}], "included_correction_for_periodic_images_eV": 0.0}], "passivated_in_HSE06": [{"charge": "+1", "net_spin_moment_mu_B": 0, "atoms": [{"atom": "Cl211", "bonds_angstrom": {"Mo38": 2.452, "Mo35": 2.455, "Mo23": 2.455}, "bond_angles_degrees": [81.5, 81.5, 81.6], "iao_charge": -0.06}], "new_bonds_angstrom": {"Mo23–Cl211": 2.46, "Mo35–Cl211": 2.45, "Mo38–Cl211": 2.45}, "largest_move_of_a_host_atom_angstrom": {"within 5 Å": 0.12, "beyond": 0.44}, "included_correction_for_periodic_images_eV": 0.04, "near_atoms_angstrom": {"Cl211": [-0.03, 0.08, -0.16], "Mo35": [1.57, -0.85, -1.77], "Mo23": [-1.64, -0.84, -1.77], "Mo38": [-0.02, 1.93, -1.77], "S21": [1.57, -2.68, -0.24], "S10": [-1.63, -2.66, -0.23], "S36": [3.16, 0.08, -0.25], "S13": [-3.23, 0.09, -0.26], "S39": [1.56, 2.85, -0.24], "S25": [-0.03, 0.08, -3.28], "S27": [-1.64, 2.83, -0.29], "O167": [-0.83, 0.52, 3.42], "O109": [0.27, -2.27, 3.24], "Mo20": [-0.03, -3.56, -1.78], "Al91": [0.38, -0.64, 3.91], "Mo45": [3.13, 1.91, -1.79], "Mo26": [-3.21, 1.91, -1.81]}}, {"charge": "0", "net_spin_moment_mu_B": 1, "atoms": [{"atom": "Cl211", "bonds_angstrom": {"Mo35": 2.47, "Mo23": 2.472, "Mo38": 2.775}, "bond_angles_degrees": [76.2, 76.7, 80.7], "iao_charge": -0.18}, {"atom": "Mo38", "bonds_angstrom": {"S25": 2.355, "S40": 2.358, "S28": 2.359, "S27": 2.387, "S39": 2.395, "Cl211": 2.775}, "iao_charge": 0.43, "iao_charge_in_the_clean_stack": 0.41}], "new_bonds_angstrom": {"Mo23–Cl211": 2.47, "Mo35–Cl211": 2.47, "Mo38–Cl211": 2.77}, "largest_move_of_a_host_atom_angstrom": {"within 5 Å": 0.11, "beyond": 0.16}, "hirshfeld_spins": {"Mo38": 0.71}, "hyperfine_couplings_MHz": [{"atom": "Mo38", "isotope": "Mo-95", "isotropic": 74.8, "principal_values": [41.0, 62.7, 120.6]}, {"atom": "Cl211", "isotope": "Cl-35", "isotropic": 37.7, "principal_values": [19.9, 20.5, 72.6]}, {"atom": "Mo35", "isotope": "Mo-95", "isotropic": 9.7, "principal_values": [3.8, 10.6, 14.8]}, {"atom": "Mo23", "isotope": "Mo-95", "isotropic": 9.5, "principal_values": [3.9, 10.3, 14.5]}], "localised_orbitals": [{"eV": 0.92, "spin": "up", "filling": 1.0, "share_on_the_near_atoms": 0.81, "largest_shares": {"Mo38": 0.39, "Cl211": 0.12, "Mo23": 0.07, "Mo35": 0.06}}], "included_correction_for_periodic_images_eV": 0.0}, {"charge": "−1", "net_spin_moment_mu_B": 2, "atoms": [{"atom": "Cl211", "bonds_angstrom": {"Mo38": 2.491, "Mo35": 2.799, "Mo23": 2.81}, "bond_angles_degrees": [71.4, 75.6, 75.7], "iao_charge": -0.32}, {"atom": "Mo23", "bonds_angstrom": {"S11": 2.356, "S25": 2.367, "S14": 2.379, "S10": 2.392, "S13": 2.396, "Cl211": 2.81}, "iao_charge": 0.42, "iao_charge_in_the_clean_stack": 0.41}, {"atom": "Mo35", "bonds_angstrom": {"S22": 2.36, "S25": 2.368, "S37": 2.374, "S21": 2.388, "S36": 2.403, "Cl211": 2.799}, "iao_charge": 0.43, "iao_charge_in_the_clean_stack": 0.41}, {"atom": "Mo38", "bonds_angstrom": {"S27": 2.373, "S28": 2.379, "S39": 2.38, "S40": 2.384, "S25": 2.412, "Cl211": 2.491}, "iao_charge": 0.41, "iao_charge_in_the_clean_stack": 0.41}], "new_bonds_angstrom": {"Mo23–Cl211": 2.81, "Mo35–Cl211": 2.8, "Mo38–Cl211": 2.49, "Al58–O141": 2.14, "Al99–O135": 2.1}, "largest_move_of_a_host_atom_angstrom": {"within 5 Å": 0.14, "beyond": 0.48}, "hirshfeld_spins": {"Mo23": 0.76, "Mo35": 0.74, "Mo38": 0.31, "Cl211": 0.18}, "hyperfine_couplings_MHz": [{"atom": "Mo23", "isotope": "Mo-95", "isotropic": 39.6, "principal_values": [24.0, 32.8, 62.2]}, {"atom": "Mo35", "isotope": "Mo-95", "isotropic": 39.0, "principal_values": [23.7, 31.9, 61.5]}, {"atom": "Cl211", "isotope": "Cl-35", "isotropic": 37.1, "principal_values": [19.0, 42.2, 50.0]}, {"atom": "Mo38", "isotope": "Mo-95", "isotropic": 15.7, "principal_values": [11.8, 14.0, 21.4]}], "localised_orbitals": [{"eV": 1.46, "spin": "up", "filling": 1.0, "share_on_the_near_atoms": 0.79, "largest_shares": {"Mo23": 0.29, "Mo35": 0.19, "Cl211": 0.11, "Mo38": 0.08}}, {"eV": 1.57, "spin": "up", "filling": 1.0, "share_on_the_near_atoms": 0.78, "largest_shares": {"Mo35": 0.24, "Mo23": 0.16, "Cl211": 0.12, "Mo38": 0.11}}], "included_correction_for_periodic_images_eV": 0.02}, {"charge": "−2", "net_spin_moment_mu_B": 1, "atoms": [{"atom": "Cl211", "bonds_angstrom": {"Mo38": 2.52}, "iao_charge": -0.42}, {"atom": "Mo23", "bonds_angstrom": {"S25": 2.361, "S14": 2.367, "S11": 2.371, "S10": 2.392, "S13": 2.405}, "iao_charge": 0.4, "iao_charge_in_the_clean_stack": 0.41}, {"atom": "Mo35", "bonds_angstrom": {"S25": 2.358, "S37": 2.361, "S22": 2.371, "S21": 2.388, "S36": 2.412}, "iao_charge": 0.4, "iao_charge_in_the_clean_stack": 0.41}, {"atom": "Mo38", "bonds_angstrom": {"S25": 2.378, "S27": 2.408, "S39": 2.411, "S28": 2.416, "S40": 2.428, "Cl211": 2.52}, "iao_charge": 0.43, "iao_charge_in_the_clean_stack": 0.41}], "new_bonds_angstrom": {"Mo38–Cl211": 2.52, "Al58–O141": 2.08, "Al99–O135": 2.1}, "largest_move_of_a_host_atom_angstrom": {"within 5 Å": 0.32, "beyond": 0.51}, "hirshfeld_spins": {"Mo23": 0.79, "Mo35": 0.77, "Mo38": -0.4, "Mo6": -0.16}, "hyperfine_couplings_MHz": [{"atom": "Mo23", "isotope": "Mo-95", "isotropic": 43.8, "principal_values": [11.0, 34.2, 86.3]}, {"atom": "Mo35", "isotope": "Mo-95", "isotropic": 43.8, "principal_values": [12.1, 34.1, 85.2]}, {"atom": "Cl211", "isotope": "Cl-35", "isotropic": 36.1, "principal_values": [12.9, 43.6, 51.9]}, {"atom": "Mo38", "isotope": "Mo-95", "isotropic": -6.0, "principal_values": [-32.9, -11.3, 26.1]}], "localised_orbitals": [{"eV": 1.67, "spin": "up", "filling": 1.0, "share_on_the_near_atoms": 0.72, "largest_shares": {"Mo23": 0.26, "Mo35": 0.15, "Cl211": 0.13, "Mo38": 0.04}}, {"eV": 1.73, "spin": "up", "filling": 1.0, "share_on_the_near_atoms": 0.76, "largest_shares": {"Mo35": 0.31, "Mo23": 0.21, "Cl211": 0.09}}, {"eV": 2.13, "spin": "down", "filling": 1.0, "share_on_the_near_atoms": 0.47, "largest_shares": {"Mo38": 0.23, "Mo6": 0.15, "Mo17": 0.1, "Cl211": 0.05}}], "included_correction_for_periodic_images_eV": 0.08}], "higher_forms_with_the_passivant": {"charge −1": {"HSE06": [{"eV_higher": 0.1, "net_spin_moment_mu_B": 0, "new_bonds_angstrom": {"Mo23–Cl211": 2.5, "Mo35–Cl211": 2.5}}], "r²SCAN": [{"eV_higher": 0.05, "net_spin_moment_mu_B": 0, "new_bonds_angstrom": {"Mo23–Cl211": 2.54, "Mo35–Cl211": 2.53}}]}, "charge −2": {"r²SCAN": [{"eV_higher": 0.03, "net_spin_moment_mu_B": 1, "new_bonds_angstrom": {"Mo35–Cl211": 2.63, "Al58–O141": 2.09}}, {"eV_higher": 0.08, "net_spin_moment_mu_B": 1, "new_bonds_angstrom": {"Mo23–Cl211": 2.6, "Al58–O141": 2.08, "Al99–O135": 2.13}}, {"eV_higher": 0.18, "net_spin_moment_mu_B": 1, "new_bonds_angstrom": {"Al49–O129": 2.16, "Al58–O141": 2.11, "Al91–Cl211": 2.36, "Al99–O135": 2.13}}]}}, "run_times": ["r²SCAN relaxation in our DFT code, 25 runs (209 to 210 atoms): 71 to 1,337 s each on 16 vCPUs (AMD EPYC, AMD EPYC 9755, Intel Xeon).", "search of the defect's forms with the learned potential PET-MAD, 4 runs (209 to 210 atoms): 92 to 190 s each on 16 vCPUs (AMD EPYC, Intel Xeon).", "r²SCAN single point with a search for lower states in our DFT code, 4 runs (209 to 210 atoms): 204 to 1,558 s each on 16 vCPUs (AMD EPYC, Intel Xeon).", "r²SCAN rough single points on the proposed forms in our DFT code, 4 runs (209 to 210 atoms): 44 to 97 s each on 16 vCPUs (AMD EPYC 9755, Intel Xeon).", "relaxations with a learned potential, and not DFT, 16 runs (209 to 210 atoms): 6 to 15 s each on one shared H100.", "HSE06 relaxation in our DFT code, 8 runs (209 to 210 atoms): 417 to 2,511 s each on 16 vCPUs (AMD EPYC, AMD EPYC 9755, Intel Xeon, Intel Xeon 6975P-C).", "HSE06 single point with a search for lower states in our DFT code (210 atoms): 40 s on one H200.", "HSE06 single point with a search for lower states in our DFT code, 4 runs (209 atoms): 1,100 to 5,719 s each on 16 vCPUs (AMD EPYC, Intel Xeon).", "HISS single point with a search for lower states in our DFT code, 8 runs (209 to 210 atoms): 59 to 123 s each on one H100.", "HISS single point with a search for lower states in our DFT code (210 atoms): 93 s on one H200.", "TASK single point with a search for lower states in our DFT code, 8 runs (209 to 210 atoms): 15 to 31 s each on one H100.", "TASK single point with a search for lower states in our DFT code (210 atoms): 315 s on 16 vCPUs (AMD EPYC).", "r²SCAN relaxation in our DFT code, 42 runs (210 atoms): 13 to 39 s each on one H100.", "r²SCAN single point with a search for lower states in our DFT code, 7 runs (210 atoms): 15 to 28 s each on one H100.", "HSE06 relaxation in our DFT code, 7 runs (210 atoms): 18 to 39 s each on one H100.", "HSE06 single point with a search for lower states in our DFT code, 4 runs (210 atoms): 36 to 70 s each on one H100."]}